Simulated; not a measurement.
{"formula": "Zn3(AsO4)2·8H2O", "space_group": "C2/m", "property": "lattice thermal conductivity", "of": {"temperature_K": 600}, "method": {"name": "the phonons' Boltzmann equation with three-phonon, four-phonon and isotope scattering, and wave-like tunnelling between branches, on forces from r²SCAN+rVV10", "program": "The DFT code, phono3py 4.13 and FourPhonon 1.3, with our own scripts for the force constants", "known_error": "In our tests near 300 K, some in PBEsol, crystals that were too anharmonic for this method or had imaginary modes came out at 0.3 to 4 times the measured value."}, "notes": ["An element's sites are numbered in the order in which the structure lists them.", "Wavevectors q are in the reciprocal axes of the conventional cell. After ≡ comes the shortest equivalent one.", "The remaining notes are on the crystal's structure and ground state.", "The gap in r²SCAN+rVV10 is typically 20 to 30% too narrow, by our tests."], "caution": "Some of these results are doubtful; see the notes after them.", "structure": {"cell": {"a": 10.18, "b": 13.063, "c": 4.724, "beta": 105.2}, "sites": [["Zn", "2a", 0, 0, 0], ["Zn", "4g", 0, 0.3816, 0], ["H", "8j", 0.0346, 0.2132, 0.2813], ["H", "8j", 0.1224, 0.083, 0.64], ["H", "8j", 0.1261, 0.2965, 0.4869], ["H", "8j", 0.1879, 0.1322, 0.9509], ["As", "4i", 0.315, 0, 0.3742], ["O", "4i", 0.1474, 0, 0.3804], ["O", "4i", 0.4063, 0, 0.7279], ["O", "8j", 0.0992, 0.1176, 0.8077], ["O", "8j", 0.1003, 0.2684, 0.2865], ["O", "8j", 0.159, 0.3895, 0.7901]], "relaxed_in": "r²SCAN+rVV10", "starting_structure": "a measured one from the Crystallography Open Database"}, "values": {"conductivity_W_per_m_K": null}, "ground_state": {"method": "r²SCAN+rVV10", "program": "dft", "energy_above_hull_meV_per_atom": 0, "magnetic_order": "none"}, "notes_on_the_results": {"notes": ["The conductivity isn't settled, since the calculation gives its phonons a mean width of 20.2% of their frequencies, counting none as over 100%, which is too wide for the method, whose limit is 8%. That width may be the method's error, since the crystal has stiff bonds, with phonons up to 3523 cm⁻¹, and where such bonds swing, as in a molecular ion, this method can overstate four-phonon scattering. Without four-phonon scattering, whose calculated rates are unsure once they are so high, the mean width would be 6.1%. The fitted force constants give no imaginary phonon.", "Much of the heat would pass by tunnelling between modes, which this method overestimates in a crystal of weakly bound layers, chains or molecules. The solution itself came to 2.23 W/(m K), as a mean over directions. That and the figures below may be far off, and count as no values. In our tests, crystals that were too anharmonic mostly came out at 0.4 to 0.9 times their measured conductivities, but CuI at 4 times. The force constants were fitted to the forces in 70 randomly displaced supercells, with Born charges found by perturbation theory with r²SCAN.", "By direction, the solution came to 2.20 W/(m K) along a, 1.55 along b and 2.74 along c, and its principal values are 1.55, 2.11 and 3.03. The lowest lies along b. The lowest isn't settled, since much of it is tunnelling between modes, which this method overestimates across weakly bound layers or chains.", "The heat capacity is 3.63 MJ/(m³ K). In displacements as large as classical thermal motion's, the cubic forces are 26% of the harmonic ones. The strongest bonds set that figure, which says little of a loosely held atom. Over all the modes, most of which carry little heat, the phonons' widths are on average 20.2% of their frequencies, and would be 6.1% without four-phonon scattering. Four-phonon collisions make 24% of the scattering of those that carry the heat.", "Half of the heat is carried by phonons below 63 cm⁻¹, and nine tenths below 123, in a spectrum that reaches 3523 and whose widest gap runs from 1693 to 3143. Half is carried by free paths of over 8.2 nm, in modes that hold 0.54% of the heat capacity. Half is carried by phonons that are faster than 2.8 km/s, and half by those that live longer than 2.5 ps. These medians follow whichever modes still carry the heat, so more scattering can raise them.", "By frequency, 24% of the heat is carried below 40 cm⁻¹, and from there, in steps of 20 cm⁻¹, the shares are 23, 26, 9, 7, 3, 1, 1 and 1%, with 5% above 200. By branch, counted from the lowest at each wavevector, the first 6 carry 21, 28, 20, 12, 5 and 2%, and the other 105 together 12%.", "These are the 8 modes with the largest shares of the heat on this mesh of 126 wavevectors, each with its number of equivalent wavevectors, its frequency, speed and lifetime, and their joint share: branch 3 at q = (0, 0, 1/7), ×2, 59 cm⁻¹, 5.3 km/s, 4.3 ps, 5.1%; branch 4 at q = (1/3, 0, 0), ×2, 66 cm⁻¹, 5.5 km/s, 3.5 ps, 4.9%; branch 2 at q = (1/3, 0, −1/7), ×2, 40 cm⁻¹, 3.3 km/s, 8.5 ps, 4.0%; branch 2 at q = (1/3, 1/3, −1/7), ×4, 46 cm⁻¹, 3.1 km/s, 4.8 ps, 3.3%; branch 3 at q = (0, 1/3, 1/7), ×4, 66 cm⁻¹, 4.5 km/s, 2.4 ps, 3.2%; branch 3 at q = (0, 1/3, 0), ×2, 35 cm⁻¹, 3.7 km/s, 6.6 ps, 3.0%; branch 2 at q = (0, 0, 1/7), ×2, 36 cm⁻¹, 3.5 km/s, 5.3 ps, 2.7%; branch 4 at q = (1/3, 1/3, 0), ×4, 71 cm⁻¹, 4.5 km/s, 1.8 ps, 2.7%. The modes nearest Γ also stand for the longer waves that the mesh misses, so their shares, and those of the lowest frequencies, depend on the mesh. The four-phonon rates are sampled at random, so the lifetime and share of a mode that is scattered mostly that way can be far off.", "It would be 16% higher without four-phonon scattering, the same with one isotope of each element, and the same by relaxation times. Tunnelling between modes gives 57% of it, or 1.3 W/(m K), which is left out of the shares of the heat above. Our own correction for the longest sound waves, which phono3py's mesh samples poorly, gives 9% of the conductivity. In grains of 100 nm, whose walls scatter every phonon, it is 2.12 W/(m K), or 95% as much. That includes 1.3 W/(m K) of tunnelling, which was calculated again with the walls' scattering added to the modes' widths. Of the heat in those grains, tunnelling aside, half is carried below 66 cm⁻¹ and nine tenths below 128, and the lowest three branches carry 68%. Tunnelling isn't calculated again for the mean values without four-phonon scattering and with one isotope of each element, but is held at 1.3 W/(m K).", "By the fitted force constants, the lowest optical mode at Γ is 74 cm⁻¹, with 52% of its kinetic energy on O (21% on O4 and 12% on O5), 30% on As and 13% on Zn (13% on Zn2); and the lowest mode of the waves that double the cell, at the zone-boundary point q = (1, 0, 0) ≡ (0, 1, 0), is 49 cm⁻¹, moving the atoms mostly along a, with 39% of its kinetic energy on Zn (24% on Zn2 and 15% on Zn1), 33% on O (10% on O5) and 26% on As. A mode can be low because its atoms are heavy, so these shares needn't show which atom is held most loosely.", "At 600 K its phonons are strongly damped. Heat then also shifts their frequencies, which is left out, and can change the value by a third or more. The widths and the four-phonon share may be too high, and the conductivity too low, since the crystal has stiff bonds, with phonons up to 3523 cm⁻¹, and where such bonds swing, as in a molecular ion, this method can overstate four-phonon scattering. Hydrogen's zero-point motion is large, and its effect on the force constants is left out. In our test, r²SCAN gave LiH 1.5 times its measured conductivity, and NaH 3 times a pressed pellet's.", "A separate calculation of its harmonic spectrum, by frozen waves, found no imaginary mode at its own wavevectors.", "The remaining notes are on the crystal's structure and ground state.", "Learned potentials relaxed some other structures of this formula and put them higher, and DFT didn't calculate them, so one may still be lower."]}, "run_times": {"this_property": ["Drawing of randomly displaced supercells: 6 s on 4 vCPUs (AMD EPYC).", "r²SCAN+rVV10 single point, 74 runs: from 8 s (111 atoms, 4 k-points) to 29 s (185 atoms, 2×2×2 k-mesh) on 16 vCPUs, summing to 18 min.", "r²SCAN DFPT permittivity and Born charges with their ground state (37 atoms, 36 k-points, further k-points of its own for the field's response): 18 s on 16 vCPUs (AMD EPYC).", "phono3py and FourPhonon, phonon Boltzmann transport with three-phonon scattering and randomly sampled four-phonon processes, after a fit of force constants to given forces (37 atoms, 126 three-phonon q-points): 14 min on 16 vCPUs (AMD EPYC).", "Together these used 8.6 vCPU-hours."]}}